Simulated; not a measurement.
{"layers_of": "Me-amd", "formula": "C4H9N2", "series": "Only the coverage changes.", "abbreviations": {"Me-amd": "N,N'-dimethylacetamidinate, C4H9N2"}, "face": "NiAl(110)", "about": "Part of a network of reactions for the thermal atomic layer deposition of NiAl on itself. The slab was cut from the crystal at rev-vdW-DF2's lattice (a = 2.881 Å), and is 6.2 Å thick, with its lowest 50% of atoms held and Al and Ni outermost. In rev-vdW-DF2 it had the lowest surface energy of 8 endings of 5 low-index faces that aren't polar, each in its smallest cell, at chemical potentials midway between those of the film's equilibria with its two neighbouring solids. In rev-vdW-DF2's tests of this slab with Cl, CO and an adatom, a finer k-mesh than the energies' moved an energy of adsorption by up to 0.02 eV (1.2%), a wider cell (where the site was the same) by 0.01 eV (1.1%), and more held layers by 0.04 eV (2.9%), where the percentages are of those energies' mean size.", "method": "Plane-wave PAW DFT in our DFT code. rev-vdW-DF2 made the structures and vibrations, from starts that learned potentials proposed, and r²SCAN+rVV10, optB88-vdW and RPBE are single points on those structures. optB88-vdW is close kin to rev-vdW-DF2, so their agreement shows little. RPBE has no dispersion, so it binds large fragments too weakly, to the slab and to each other. A star marks what is adsorbed. Energies are electronic, with no zero-point energy unless they say so. PET-MAD ran with D3 dispersion. The slab is Al32Ni32, with its lowest 32 atoms held, in a cell of 0.94 nm² by 27.5 Å, with a dipole correction. Its k-mesh is 2×2 shifted for structures and 3×3 for energies, which are extrapolated from a Gaussian smearing of 0.2 eV. Each energy had a search for lower electronic states. rev-vdW-DF2's also tested for a magnet, and the other methods have spin only where it found one. Each layer is the lowest that was found with every copy whole and touching the slab, and with no atom of the slab over about 1.8 Å from its site. It has to repeat with the cell, so an order that doesn't fit is missed. Copies may not come within bonding distance, of about 1.25 single bonds, except by metal, Si or B atoms, or as bare P. Nothing here tests a layer against breaking up, or against a compound of the film. The cell holds only a few copies, and some counts can't pack evenly in it. So where the binding jumps, and by how much, depends on the cell as well as on the ligand. ", "known_errors": ["Against 9 binding energies of H, O and small molecules on Ru, Rh and Ir, derived from measurements, the mean absolute error was 0.33 eV (29% of the mean size) in rev-vdW-DF2, 0.49 (43%) in r²SCAN+rVV10, 0.33 (29%) in optB88-vdW and 0.29 (25%) in RPBE. In rev-vdW-DF2, all of them were too strong. RPBE's error is mostly that of NH₃ and two alkanes, which it binds too weakly or not at all. In rev-vdW-DF2, 7 differences between them of over 0.2 eV (0.61 on average) were 25% off, and 100% had the right sign. So rev-vdW-DF2 missed our pass mark (0.2 eV and 25%, with differences under 50% off and 85% right in sign). Trends between faces are barely tested. No measured case had a halogen, a precursor or a large ligand, or was on Mo or a compound.", "Against the 7 densest layers seen in vacuum on Ru and Rh, the mean absolute error was 0.10 of a layer (17% of the mean size) in rev-vdW-DF2, 0.14 (23%) in r²SCAN+rVV10, 0.10 (17%) in optB88-vdW and 0.08 (14%) in RPBE. Ours end where one more molecule binds by under 30 kT, partly at assumed temperatures, and Cl's and Br's were 56% and 31% too dense in rev-vdW-DF2, though slow sticking may limit the measured ones. Against 2 measured falls of binding with coverage on Ru, the mean absolute error was 0.18 eV (41% of the mean size) in rev-vdW-DF2, 0.15 (34%) in r²SCAN+rVV10, 0.18 (40%) in optB88-vdW and 0.07 (16%) in RPBE. So rev-vdW-DF2 met our pass mark (20% in the layers, and 0.2 eV and 50% in the falls). No measured case was of a large ligand, or on Mo or a compound.", "For 42 random fragments and faces, a search twice as long from another seed differed by 0.010 eV a copy on average over 216 counts (4% of their mean change with coverage), and 0.24 at worst, where no atom of the slab had moved by over 0.8 Å. Where one had, it was 0.037 eV a copy on average over 69 counts (11% of their mean change with coverage), and 0.23 at worst.", "In 54 random cases with no spin in the narrower cells, VASP's r²SCAN+rVV10 gave the changes in a copy's mean energy with coverage within 0.011 eV of this program's on average (2.4% of their mean size), and 0.05 eV at worst."], "search": "At each count the learned potential PET-MAD began 48 to 96 relaxations, of ordered and random arrangements and of changes to the lowest. Another learned potential also ranked the lowest, with short anneals. DFT relaxed up to 5 of each count, and a lower one may exist.", "reaction": "4 CH4(g) + 2 NH3(g) → Me-amd* + 6.5 H2(g)", "how_to_read": "A further copy's energy is the mean for those added since the row before. Structures have z from the clean slab's highest atom, and leave out H. Distances between copies leave out H.", "clean_face_in_rev-vdW-DF2": {"sides_Å": [[9.98, 0.0], [-3.33, 9.41]], "repeats_of_its_smallest_cell": 8, "work_function_eV": 4.89, "highest_atoms_Å": "Al 5.82 4.70 -2.10; Al 0.83 4.70 -2.10; Al 4.16 2.35 -2.10; Al 7.48 0.00 -2.10; Al 9.15 2.35 -2.10; Al 2.49 0.00 -2.10; Al 2.49 7.06 -2.10; Al 7.48 7.06 -2.10; Ni 4.99 7.06 -2.13; Ni 0.00 7.06 -2.13; Ni 3.33 4.70 -2.13; Ni 6.65 2.35 -2.13; Ni 8.32 4.70 -2.13; Ni 1.66 2.35 -2.13; Ni 4.99 0.00 -2.13; Ni 9.98 0.00 -2.13; Al 4.16 5.88 0.00; Al -0.83 5.88 0.00; Al 2.49 3.53 0.00; Al 5.82 1.18 0.00; Al 7.48 3.53 0.00; Al 0.83 1.18 0.00; Al 0.83 8.23 0.00; Al 5.82 8.23 0.00; Ni 6.65 5.88 -0.18; Ni 1.66 5.88 -0.18; Ni 4.99 3.53 -0.18; Ni 8.32 1.18 -0.18; Ni 0.00 3.53 -0.18; Ni 3.33 1.18 -0.18; Ni 3.33 8.23 -0.18; Ni -1.66 8.23 -0.18"}, "layers": [{"copies": 1, "per_nm²": 1.1, "each_further_copy_eV": {"rev-vdW-DF2": 3.18, "r²SCAN+rVV10": 3.71, "optB88-vdW": 2.98, "RPBE": 5.06, "range": "2.08 eV, 56% of their mean size (0.73 eV without RPBE)", "signs": "agree"}, "in_rev-vdW-DF2": {"copies_by_their_bonds": {"N to 1 Al (×2)": 1}, "bonds_to_the_slab_Å": {"N–Al": "1.97"}, "mean_bader_charge_e": -0.9, "work_function_eV": 3.58, "largest_move_of_a_slab_atom_Å": 0.23, "structure_Å": "C 0.55 9.40 2.89; N 0.39 8.15 2.13; C 0.04 7.05 2.80; C 0.11 7.00 4.30; N -0.36 5.95 2.14; C -0.56 4.72 2.91"}}, {"copies": 2, "per_nm²": 2.1, "each_further_copy_eV": {"rev-vdW-DF2": 3.22, "r²SCAN+rVV10": 3.81, "optB88-vdW": 2.93, "RPBE": 5.35, "range": "2.42 eV, 63% of their mean size (0.88 eV without RPBE)", "signs": "agree"}, "mean_of_all_copies_eV": {"rev-vdW-DF2": 3.2, "r²SCAN+rVV10": 3.76, "optB88-vdW": 2.95, "RPBE": 5.21}, "in_rev-vdW-DF2": {"copies_by_their_bonds": {"N to 1 Al (×2)": 2}, "bonds_to_the_slab_Å": {"N–Al": "1.98"}, "to_the_nearest_other_copy_Å": "3.63", "mean_bader_charge_e": -0.94, "work_function_eV": 2.89, "largest_move_of_a_slab_atom_Å": 0.23, "structure_Å": "C 3.39 -1.81 2.96; N 4.24 -0.90 2.17; C 5.04 -0.06 2.83; C 5.16 -0.19 4.34; N 5.73 0.89 2.19; C 6.52 1.83 3.00; C -1.61 11.08 2.97; N -2.50 10.23 2.18; C -3.27 9.35 2.82; C -3.21 9.24 4.33; N -4.11 8.54 2.16; C -5.03 7.71 2.94"}}, {"copies": 3, "per_nm²": 3.2, "each_further_copy_eV": {"rev-vdW-DF2": 3.74, "r²SCAN+rVV10": 4.21, "optB88-vdW": 3.51, "RPBE": 6.64, "range": "3.13 eV, 69% of their mean size (0.70 eV without RPBE)", "signs": "agree"}, "mean_of_all_copies_eV": {"rev-vdW-DF2": 3.38, "r²SCAN+rVV10": 3.91, "optB88-vdW": 3.14, "RPBE": 5.69}, "in_rev-vdW-DF2": {"copies_by_their_bonds": {"N to 1 Al (×2)": 2, "N to 1 Al; N to 1 Ni": 1}, "bonds_to_the_slab_Å": {"N–Al": "1.97 to 2.00", "N–Ni": "1.98"}, "to_the_nearest_other_copy_Å": "3.08 to 3.12", "mean_bader_charge_e": -0.89, "work_function_eV": 2.52, "largest_move_of_a_slab_atom_Å": 0.29, "structure_Å": "C -4.45 5.46 2.70; N -3.26 5.86 1.98; C -2.21 6.23 2.70; C -2.36 6.47 4.19; N -1.02 6.39 2.10; C 0.12 6.77 2.91; C 0.67 0.05 2.91; N 1.15 1.20 2.17; C 1.74 2.18 2.87; C 1.82 2.08 4.38; N 2.23 3.27 2.26; C 2.60 4.39 3.11; C 4.77 0.75 2.90; N 5.76 1.47 2.12; C 6.71 2.15 2.77; C 6.82 2.01 4.27; N 7.58 2.91 2.10; C 8.80 3.29 2.81"}}, {"copies": 4, "per_nm²": 4.3, "each_further_copy_eV": {"rev-vdW-DF2": 5.13, "r²SCAN+rVV10": 5.51, "optB88-vdW": 4.89, "RPBE": 9.18, "range": "4.29 eV, 69% of their mean size (0.62 eV without RPBE)", "signs": "agree"}, "mean_of_all_copies_eV": {"rev-vdW-DF2": 3.82, "r²SCAN+rVV10": 4.31, "optB88-vdW": 3.58, "RPBE": 6.56}, "in_rev-vdW-DF2": {"copies_by_their_bonds": {"N to 1 Al (×2)": 4}, "bonds_to_the_slab_Å": {"N–Al": "2.00 to 2.01"}, "to_the_nearest_other_copy_Å": "2.93", "mean_bader_charge_e": -0.96, "work_function_eV": 2.29, "largest_move_of_a_slab_atom_Å": 0.13, "structure_Å": "C 1.55 7.01 2.73; N 1.39 8.28 2.05; C 1.70 9.37 2.74; C 1.75 9.32 4.25; N 1.97 10.49 2.07; C 1.81 11.74 2.79; C 1.17 3.79 2.79; N 2.41 4.05 2.07; C 3.37 4.68 2.74; C 3.43 4.65 4.25; N 4.30 5.34 2.05; C 5.55 5.61 2.73; C -5.48 8.49 2.79; N -4.25 8.75 2.07; C -3.28 9.38 2.74; C -3.22 9.36 4.25; N -2.35 10.05 2.05; C -1.11 10.32 2.73; C -1.78 2.31 2.73; N -1.94 3.57 2.05; C -1.62 4.67 2.74; C -1.58 4.62 4.25; N -1.35 5.79 2.07; C -1.52 7.04 2.78"}}, {"copies": 5, "per_nm²": 5.3, "mean_of_all_copies_eV": {"rev-vdW-DF2": 5.07, "r²SCAN+rVV10": 5.68, "optB88-vdW": 4.79, "RPBE": 7.64}, "in_rev-vdW-DF2": {"copies_by_their_bonds": {"N to 1 Al": 3, "C to 1 Al; N to 1 Al and 1 Ni (×2)": 1, "N to 1 Al; N to 1 Al and 1 Ni": 1}, "bonds_to_the_slab_Å": {"C–Al": "2.54", "N–Al": "1.96 to 2.15", "N–Ni": "2.06 to 2.19"}, "to_the_nearest_other_copy_Å": "2.70 to 2.84", "mean_bader_charge_e": -0.85, "work_function_eV": 3.15, "largest_move_of_a_slab_atom_Å": 1.69, "structure_Å": "C 9.90 0.65 2.36; N 8.70 0.24 1.61; C 7.54 0.05 2.31; C 7.43 0.07 3.78; N 6.40 -0.14 1.62; C 5.29 -0.61 2.45; C -4.01 3.82 2.42; N -2.94 4.65 1.84; C -2.10 5.36 2.71; C -2.21 5.41 4.20; N -1.10 5.95 2.10; C -0.12 6.69 2.86; C 3.24 1.81 2.72; N 2.87 3.19 2.50; C 2.87 3.97 3.63; C 3.35 3.32 4.92; N 2.43 5.19 3.60; C 2.28 5.89 4.86; C -5.06 6.54 3.24; N -3.91 7.43 3.14; C -3.38 7.90 4.33; C -4.10 7.63 5.64; N -2.22 8.50 4.34; C -1.60 8.82 5.60; C 6.51 2.31 6.32; N 6.92 2.61 4.97; C 8.19 2.64 4.69; C 9.21 2.39 5.80; N 8.70 2.89 3.43; C 10.08 3.35 3.49"}}], "denser_layers": "The search stopped once further copies bound over 3.5 eV more weakly than a lone one on PET-MAD. Beyond 4 in the cell further copies bind over 3.5 eV more weakly than a lone one in rev-vdW-DF2, so those rows are forced packings. A real layer may saturate well before that, or take up more by rebuilding the face further.", "whether_the_methods_agree_on_further_copies": {"margin_eV": 0.05, "on_each_member's_sign": {"agree": 4, "disagree": 0}, "on_each_pair's_order": {"agree": 5, "disagree": 1}}, "doubts": ["Some of these results are doubtful; see the notes after them."], "notes_on_the_results": {"doubts": ["With 5 in the cell, atoms of the slab move by up to 1.7 Å, which the listed structures don't show. So those energies include a lifting of atoms or a rebuilding of the face, which wasn't searched for itself. They can lie several eV a cell above the lowest, so no further copy's energy is listed between such a row and the next."]}, "run_times": ["a search for a fragment's layers with the learned potential PET-MAD (154 atoms): 3,215 s on 16 vCPUs (AMD EPYC).", "anneals by molecular dynamics, and relaxations with a learned potential, and not DFT, 5 runs (79 to 139 atoms): 31 to 109 s each on one shared H100.", "relaxations with a learned potential, and not DFT, 5 runs (79 to 139 atoms): 2 to 3 s each on one shared H100.", "rev-vdW-DF2 relaxation of a slab in our DFT code, 21 runs (64 to 139 atoms): 23 to 474 s each on 16 vCPUs (AMD EPYC).", "rev-vdW-DF2 single point on a slab in our DFT code, with a search for lower electronic states, 7 runs (64 to 139 atoms): 13 to 444 s each on 16 vCPUs (AMD EPYC).", "r²SCAN+rVV10 single point on a slab in our DFT code, with a search for lower electronic states, 6 runs (64 to 139 atoms): 83 to 181 s each on 16 vCPUs (AMD EPYC).", "optB88-vdW single point on a slab in our DFT code, with a search for lower electronic states, 6 runs (64 to 139 atoms): 24 to 50 s each on 16 vCPUs (AMD EPYC).", "RPBE single point on a slab in our DFT code, with a search for lower electronic states, 6 runs (64 to 139 atoms): 21 to 44 s each on 16 vCPUs (AMD EPYC)."]}